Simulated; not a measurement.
{"formula": "MoCo2Ge3", "space_group": "Pmc2_1", "property": "relaxed structure and formation energy", "method": {"name": "r²SCAN", "program": "dft", "known_error": "On magnetic metals in our tests, it missed measured formation enthalpies by 0.08 eV per atom and volumes by 2% on average. Its competing phases and elements may have used any of our builds. Put on one zero, their energies agreed within 0.13 meV per atom in nine of ten, but about one magnetic run in fifty ended in another state."}, "notes": ["A learned potential took the relaxation's first steps, and DFT finished it. No distortion of lower symmetry was looked for, except any that an order of spins or orbitals brings, so the crystal may be unstable against one.", "The hull is built from a list of measured and predicted phases of these elements, in the same method. Most of those were relaxed by a learned potential and then loosely by DFT, which in a few left the potential's cell as it was.", "In our tests the cohesive energies of 22 transition metals missed by 0.4 eV per atom on average, and a compound carries its elements' errors in proportion.", "The states at the Fermi level are averaged over about 0.1 eV.", "A label such as Co1 counts that element's sites, in the structure's order.", "The formation energy is relative to bcc Mo, ferromagnetic fcc Co (lower in r²SCAN than its usual form) and diamond Ge.", "Our list of phases has no other structure of this formula, so none was compared.", "r²SCAN puts the magnetic metals Cr, Fe and Co too low in energy beside many of their compounds, so one that has been made can seem unstable, most of all where that element is among its competing phases. In our tests, the formation energies of CoSb, Co₂P, Zr₂Co, HfCo₂, FeGe, FeSi and Cr₃Si lay about 0.1 to 0.2 eV per atom above measured ones, but those of Pt's alloys with Cr or Fe (CrPt₃, FePt, FePt₃ and Fe₃Pt) lay about as far below.", "r²SCAN can give a metal moments that are too large, or that the real one lacks, and can choose the wrong order."], "caution": "Some of these results are doubtful; see the notes after them.", "values": {"formation_energy_eV_per_atom": -0.03, "energy_above_hull_meV_per_atom": 89, "cohesive_energy_eV_per_atom": 4.48, "band_gap_eV": 0.0, "states_at_fermi_level_per_eV_per_atom": 0.4, "unenhanced_sommerfeld_coefficient_mJ_per_K2_per_mol_of_atoms": 0.95, "density_g_per_cm3": 8.42, "volume_Å3_per_atom": 14.19, "magnetic_order": "antiferromagnetic", "kind_of_order_is_decided_in_this_method": false, "net_moment_μB_per_formula_unit": 0.0, "dimensions_of_bonding": 3, "is_polar": true, "nearest_neighbours_Å": {"Co–Ge": 2.33, "Mo–Ge": 2.53}, "neighbours": {"Mo": "7 Ge (4 at 2.53, 2 at 2.62 and 1 at 2.80 Å), 3 Co (1 at 2.89, 1 at 3.00 and 1 at 3.02 Å) and 4 Mo (2 at 3.35 and 2 at 3.37 Å)", "Co1": "5 Ge (1 at 2.33, 2 at 2.35 and 2 at 2.43 Å), 2 Co at 2.80 Å and 3 Mo (1 at 2.89, 1 at 3.00 and 1 at 3.02 Å)", "Co2": "6 Ge at 2.37 to 2.49 Å and 4 Co (2 at 2.80 and 2 at 2.82 Å)", "Ge1": "5 Co (1 at 2.33, 2 at 2.41 and 2 at 2.49 Å), 1 Mo at 2.80 Å and 2 Ge at 2.82 Å", "Ge2": "2 Co at 2.35 Å and 4 Mo at 2.53 Å", "Ge3": "4 Co (1 at 2.37, 2 at 2.43 and 1 at 2.46 Å), 2 Mo at 2.62 Å and 2 Ge at 2.82 Å"}, "lowest_mixture_of_other_formulas": [{"formula": "CoGe", "space_group": "Pnma", "share_of_atoms": 0.667, "formation_energy_eV_per_atom": -0.104, "structure_is_by_analogy": true}, {"formula": "MoGe2", "space_group": "Pnma", "share_of_atoms": 0.2, "formation_energy_eV_per_atom": -0.144, "structure_is_from": "the Materials Project"}, {"formula": "Mo3Ge", "space_group": "Pm-3n", "share_of_atoms": 0.133, "formation_energy_eV_per_atom": -0.155, "structure_is_from": "the Materials Project"}], "energy_above_that_mixture_meV_per_atom": 89}, "structure": {"cell": {"a": 3.374, "b": 9.186, "c": 5.494}, "sites": [["Mo", "2a", 0, 0.1043, 0], ["Co", "2a", 0, 0.2226, 0.4877], ["Co", "2b", 0.5, 0.4656, 0.5052], ["Ge", "2a", 0, 0.387, 0.8112], ["Ge", "2b", 0.5, 0.0772, 0.6595], ["Ge", "2b", 0.5, 0.2905, 0.189]], "relaxed_in": "r²SCAN", "before_relaxation": {"source": "a calculated one from the Alexandria database", "space_group": "Pmc2_1", "cell": {"a": 3.556, "b": 9.004, "c": 5.343}, "sites": [["Mo", "2a", 0, 0.101, 0], ["Co", "2a", 0, 0.221, 0.4874], ["Co", "2b", 0.5, 0.4647, 0.5102], ["Ge", "2a", 0, 0.3968, 0.8124], ["Ge", "2b", 0.5, 0.0859, 0.6513], ["Ge", "2b", 0.5, 0.2857, 0.192]]}}, "notes_on_the_results": {"notes": ["The magnetic order is undecided, since the lowest states are too close to rank with confidence.", "Against the structure on which the magnetic orders were first compared, the lowest one's relaxation strains the crystal by up to 2.6% and shifts atoms by up to 0.07 Å."]}, "run_times": {"relaxation_and_ground_state": ["The learned potential PET-OMat, first guess at the structure, which DFT may not use (12 atoms): 12 s on 4 vCPUs (AMD EPYC).", "r²SCAN single point, 6 runs (12 atoms): from 14 s (180 k-points, light settings) to 42 s (192 k-points, spin-polarised, light settings) on 4 vCPUs (AMD EPYC), summing to 2.9 min.", "r²SCAN single point, 19 runs (spin-polarised): from 13 s (12 atoms, 180 k-points, light settings) to 96 s (24 atoms, 96 k-points, light settings) on 16 vCPUs (AMD EPYC), summing to 13 min.", "r²SCAN relaxation, 4 runs (spin-polarised): from 46 s (12 atoms, 210 k-points, 8 steps) to 71 s (12 atoms, 210 k-points, 6 steps) on 16 vCPUs, summing to 3.9 min.", "r²SCAN single point, 3 runs (24 atoms, spin-polarised, light settings): from 61 s to 5.7 min (both of those: 90 k-points) on 16 vCPUs (AMD EPYC), summing to 12 min.", "r²SCAN single point with band energies (24 atoms, 264 k-points, bands at 142 k-points, spin-polarised): 2.5 min on 16 vCPUs (AMD EPYC).", "Together these used 8.6 vCPU-hours."]}}